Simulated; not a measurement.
{"formula": "SrLa8Ir5", "space_group": "C2/m", "property": "plasma frequency and Fermi velocity", "method": {"name": "r²SCAN", "program": "The DFT code and BoltzTraP2 26.3.1", "known_error": "In our tests on 28 metals, its plasma frequencies missed the measured ones by 13% in the median and were mostly too high, most of all in the magnets Fe and FeSn, at 1.7 and 2.6 times the measured."}, "notes": ["BoltzTraP2 interpolated the bands from 8141 irreducible k-points. The sums over the Fermi surface are at 300 K, without spin–orbit coupling. The plasma frequency is Drude's, unscreened. All electrons are taken to have one mean free path λ, which isn't calculated. Correlations that make electrons heavier are left out."], "values": {"plasma_frequency_eV": 1.98, "rms_fermi_velocity_1e5_m_per_s": 2.57, "resistivity_times_mean_free_path_1e-16_ohm_m2": 34.5, "lowest_plasma_frequency_eV": 1.82, "highest_plasma_frequency_eV": 2.15, "resistivity_times_mean_free_path_along_best_axis_1e-16_ohm_m2": 29.9, "resistivity_times_mean_free_path_along_worst_axis_1e-16_ohm_m2": 41.7}, "structure": {"cell": {"a": 21.924, "b": 4.277, "c": 10.386, "beta": 103.77}, "sites": [["Sr", "2a", 0, 0, 0], ["La", "4i", 0.0727, 0, 0.6536], ["La", "4i", 0.2569, 0, 0.338], ["La", "4i", 0.3214, 0, 0.0135], ["La", "4i", 0.403, 0, 0.6408], ["Ir", "2d", 0, 0.5, 0.5], ["Ir", "4i", 0.1665, 0, 0.5073], ["Ir", "4i", 0.2027, 0, 0.8205]], "relaxed_in": "r²SCAN", "starting_structure": "a calculated one from the Alexandria database"}, "ground_state": {"method": "r²SCAN", "program": "dft", "energy_above_hull_meV_per_atom": 15, "magnetic_order": "none"}, "notes_on_the_results": {"notes": ["The plasma frequency is 2.15 eV at 9° from the normal to the ab plane, 1.96 at 9° from a and 1.82 along b, with a root mean square of 1.98. On their own k-mesh, these sums have 0.77 states per eV and atom at the Fermi level.", "The resistivity times λ is 29.9 × 10⁻¹⁶ Ω m² at 6° from the normal to the ab plane, 33.9 at 6° from a and 41.7 along b, with a harmonic mean of 34.5."]}, "run_times": {"this_property": ["r²SCAN single point with band energies, 20 runs (14 atoms, 108 k-points): from 25 s (bands at 60 k-points) to 1.7 min (bands at 1,017 k-points) on 16 vCPUs (AMD EPYC), summing to 24 min.", "BoltzTraP2, band interpolation and Boltzmann transport, 5 runs (14 atoms): from 3 s (9 bands, 343 irreducible k-points) to 49 s (9 bands, 2,800 irreducible k-points) on 4 vCPUs (AMD EPYC), summing to 67 s.", "BoltzTraP2, band interpolation and Boltzmann transport (14 atoms, 9 bands, 8,141 irreducible k-points): 2.9 min on 32 vCPUs (AMD EPYC).", "Together these used 7.9 vCPU-hours."]}}